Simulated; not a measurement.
{"formula": "RhF3", "space_group": "R-3c", "property": "effective masses", "method": {"name": "r²SCAN without spin–orbit coupling or phonons, as the bare bands' conductivity masses, averaged over each edge's carriers at 300 K", "program": "The DFT code and BoltzTraP2 26.3.1"}, "notes": ["A carrier's mass is the harmonic mean over directions.", "The distance to the next band is the least at one k-point, among the states within 0.1 eV of the edge.", "Coordinates of k are in the reciprocal axes of the conventional cell.", "The remaining notes are on the crystal's structure and ground state.", "In our tests on compounds of Rh, Ir, Pd, Pt or Au with oxygen or a halogen, the gap in r²SCAN was typically 30 to 50% narrower than HSE06's, which may itself be too wide."], "caution": "Some of these results are doubtful; see the notes after them.", "values": {"electron_mass_mₑ": 3.3, "electron_masses_by_direction_mₑ": {"in the ab plane": 3.1, "along c": 3.7}, "electron_density_of_states_mass_mₑ": 9.1, "effective_density_of_conduction_states_at_300_K_per_cm3": 6.9e+20, "conduction_bottom_at": "zone-boundary point k = (0, 0.5, 1)", "distance_to_the_next_conduction_band_eV": 0.16, "hole_mass_mₑ": 3.5, "hole_masses_by_direction_mₑ": {"in the ab plane": 3.7, "along c": 3.2}, "hole_density_of_states_mass_mₑ": 3.2, "effective_density_of_valence_states_at_300_K_per_cm3": 1.4e+20, "valence_top_at": "Γ", "distance_to_the_next_valence_band_eV": 0.34}, "structure": {"cell": {"a": 4.883, "c": 13.605}, "sites": [["Rh", "6b", 0, 0, 0], ["F", "18e", 0.3343, 0, 0.25]], "relaxed_in": "r²SCAN", "starting_structure": "a measured one from the Crystallography Open Database"}, "ground_state": {"method": "r²SCAN", "program": "dft", "energy_above_hull_meV_per_atom": 0, "magnetic_order": "none"}, "notes_on_the_results": {"notes": ["The gap of these bands, 1.37 eV, is well under HSE06's with spin–orbit coupling, 3.14, but HSE06 can overstate the gaps of such compounds, so either may be the nearer."], "on_the_method": {"known_error": "We have no test on bands as narrow as its electrons' and holes', whose masses depend strongly on the functional, and whose real carriers often hop as small polarons."}}, "run_times": {"this_property": ["r²SCAN single point with band energies, 3 runs (8 atoms, 100 k-points): from 9 s (bands at 72 k-points) to 12 s (bands at 285 k-points) on 4 vCPUs, summing to 31 s.", "r²SCAN single point with band energies, 2 runs (8 atoms, 100 k-points, bands at 320 k-points): 3 to 6 s each on 16 vCPUs.", "BoltzTraP2, band interpolation and Boltzmann transport (8 atoms, 5 bands, 461 irreducible k-points): 11 s on 4 vCPUs (Intel Xeon).", "Together these used 5.2 vCPU-minutes."]}}